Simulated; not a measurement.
{"material": "amorphous In₇₆Si₁₃Sn₆W₅ oxide", "nominal_atomic_percent": {"In": 28.46, "O": 62.55, "Si": 4.87, "Sn": 2.25, "W": 1.87}, "how_its_cells_were_made": "The learned potential PET-MAD-S 1.6 cooled 6 melts of about 100 atoms (starting temperature 3100 to 3700 K) at 68 to 81 K/ps, with its pressure corrected to DFT's, to 45% of their starting temperature, and then to 300 K in a few ps. VASP, in r²SCAN+rVV10 without spin, then relaxed each glass's atoms and volume at 0 K. Springs kept the hot anions from pairing. So fast a quench leaves more disorder than a real glass has, and the composition may really crystallise or unmix.", "cell": "Number 3 of 6. One cell's values scatter about the glass's.", "atoms_in_the_cell": {"In": 28, "O": 62, "Si": 5, "Sn": 2, "W": 2}, "structure": {"method": "A learned potential's quench, last relaxed in r²SCAN+rVV10 by our DFT code.", "cubic_cell_side_angstrom": 10.932, "positions_angstrom": {"In": [[3.28, 1.76, 2.25], [0.88, 1.88, 10.52], [9.66, 8.9, 3.25], [1.33, 9.82, 1.64], [10.64, 3.51, 2.54], [9.0, 2.92, 5.86], [6.08, 1.46, 7.28], [8.32, 9.95, 5.84], [0.71, 0.98, 4.44], [4.34, 5.61, 2.42], [1.94, 6.52, 8.04], [2.2, 4.0, 4.68], [4.91, 2.51, 10.51], [1.24, 6.7, 3.27], [2.55, 4.67, 0.01], [6.51, 0.28, 2.29], [3.91, 10.36, 4.65], [6.52, 9.62, 9.51], [5.23, 6.26, 10.22], [6.54, 7.22, 7.23], [4.38, 4.35, 7.43], [0.64, 9.08, 6.25], [9.35, 8.09, 8.59], [9.03, 0.69, 8.36], [9.6, 6.29, 5.97], [2.81, 0.96, 7.28], [6.55, 8.09, 3.8], [8.6, 7.06, 0.61]], "O": [[9.01, 4.75, 1.9], [3.44, 5.45, 9.19], [7.71, 3.36, 7.6], [5.04, 7.32, 1.2], [1.78, 2.21, 8.69], [5.03, 1.35, 1.24], [4.82, 6.21, 6.35], [1.85, 10.18, 8.19], [7.89, 1.03, 6.27], [10.74, 1.75, 1.41], [10.49, 4.47, 6.41], [6.87, 3.2, 10.13], [0.4, 8.09, 2.1], [6.07, 6.04, 3.45], [2.78, 2.57, 0.31], [7.88, 7.74, 5.44], [1.59, 10.78, 10.74], [8.39, 6.27, 7.85], [3.3, 9.27, 0.75], [0.83, 4.91, 8.96], [5.46, 7.87, 8.99], [4.82, 8.46, 5.19], [10.1, 10.25, 1.61], [10.3, 6.57, 10.44], [2.36, 10.92, 3.04], [4.7, 4.56, 0.53], [4.29, 10.42, 9.38], [2.59, 7.76, 6.45], [4.94, 1.23, 3.88], [9.89, 9.87, 7.46], [8.08, 1.09, 1.32], [2.4, 4.7, 6.72], [2.43, 5.81, 1.72], [4.09, 3.71, 3.62], [7.56, 9.98, 3.74], [7.37, 9.13, 7.59], [8.39, 8.72, 10.28], [0.46, 4.16, 0.39], [8.32, 4.83, 5.07], [9.99, 2.27, 4.15], [1.76, 2.29, 5.94], [4.56, 0.24, 6.51], [3.19, 6.49, 4.22], [5.32, 3.07, 5.88], [8.27, 7.47, 2.57], [10.25, 2.02, 7.39], [10.29, 10.24, 4.77], [4.54, 2.46, 8.43], [6.69, 3.11, 3.48], [0.08, 7.4, 7.5], [6.04, 9.72, 0.64], [2.38, 7.94, 9.59], [4.95, 9.43, 2.86], [9.4, 4.15, 9.63], [9.92, 0.8, 10.24], [7.35, 5.83, 10.46], [10.79, 7.59, 4.75], [0.54, 4.92, 3.86], [1.65, 2.56, 3.21], [7.03, 0.65, 8.99], [2.0, 10.56, 5.6], [6.03, 5.19, 8.41]], "Si": [[9.56, 0.69, 0.93], [3.82, 7.22, 5.56], [5.32, 2.8, 4.28], [4.79, 8.92, 1.31], [10.64, 5.03, 10.15]], "Sn": [[0.79, 3.4, 7.44], [7.65, 4.87, 3.27]], "W": [[7.61, 4.4, 9.09], [2.71, 9.69, 9.69]]}}, "density": {"method": "The volume that VASP's r²SCAN+rVV10 gave after the learned potential's quench.", "known_error": "It was 4% from the measured density (root mean square) in 45 oxide glasses and dense films.", "g_per_cm3": 6.29}, "thermal_conductivity": {"method": "Calculated by the harmonic theory of Allen and Feldman, in r²SCAN+rVV10 without spin, by our plane-wave PAW DFT code. That relaxed the cell's atoms again at its volume, to 0.003 eV/Å, and found its force constants by perturbation theory, at 500 eV and Γ. They were interpolated to 4×4×4 wavevectors, with the long-ranged forces of the Born charges. A mode's diffusivity sums its couplings to the others by the heat flux, and we gave that sum's delta function a Gaussian's standard deviation of 1.1 meV, which is four spacings of the lower half of the modes. The modes have Bose–Einstein statistics, and the structure is frozen at every temperature. Anharmonicity, the long free paths of sound waves, any electrons' heat and a film's interfaces are left out.", "known_error": "It usually reads low, and it failed its check on films. For about 55 bulk oxide glasses at room temperature, it gave a median 0.8 of the measured value, and 0.65 to 1.1 for eight in ten. About a quarter of those were measured as diffusivities, which we multiplied by our own heat capacities. For 19 oxide and nitride films the median was 0.8 too, but that range was 0.5 to 1.6, and it predicted the changes between one laboratory's films no better than assuming none. In–Zn and In–Ga–Zn oxides read 0.45 to 0.75, and no oxide of Hf or Zr could be checked. Other temperatures are nearly unchecked, and the cold values can be much lower still, as Si₃N₄'s was at 100 K.", "at_300_k_w_per_m_k": 0.67, "along_x_y_and_z_at_300_k_w_per_m_k": [0.684, 0.67, 0.657], "by_temperature_w_per_m_k": {"100 K": 0.39, "150 K": 0.505, "200 K": 0.583, "250 K": 0.635, "300 K": 0.67, "400 K": 0.714, "500 K": 0.737, "600 K": 0.752}}, "dielectric_response": {"method": "Perturbation theory in r²SCAN+rVV10 by our DFT code, on a shifted 2×2×2 mesh, with the ions' part from the harmonic modes at Γ. One soft mode can dominate that part in a cell.", "known_error": "These weren't themselves checked against measurements. In 356 oxide cells both constants were a median 2% above those of a method in VASP, whose static constant erred by about 25% against measured oxides. That one was 1.6 to 1.8 times too high for five of nine films with much La or Zr, and only 0.4 to 0.6 of the four highest measured constants, those of Nb₂O₅, SrTa₂O₆, LaLuO₃ and a bismuth borate.", "electronic_dielectric_constant": 4.03, "static_dielectric_constant": 13.3, "mean_born_charges_e": {"In": 3.29, "O": -2.06, "Si": 3.34, "Sn": 3.78, "W": 5.57}}, "run_times": ["r²SCAN+rVV10 relaxation, perturbation theory with a field and Allen–Feldman sums in our DFT code (99 atoms): 633 s on 16 vCPUs (AMD EPYC)."]}